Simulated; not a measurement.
{"formula": "Cs2HgGeS4", "space_group": "C2", "property": "band gap", "method": {"name": "HSE06, without phonons or spin–orbit coupling, but for the values that name the coupling", "program": "dft", "known_error": "In our tests on 150 semiconductors to which it gave 1 to 4 eV, HSE06 missed the measured gap by 0.3 eV on average, and was up to about 1 eV too narrow in ionic ones."}, "notes": ["HSE06's band edges were sought on its k-mesh, at points where the ground state's bands lie at or near their edges, and where its own levels pointed to a narrower gap. So a place that symmetry doesn't fix is usually taken from those bands, and is only rough.", "The change that spin–orbit coupling makes to the gap is from HSE06 made self-consistent with it.", "Coordinates of k are in the reciprocal axes of the conventional cell."], "structure": {"cell": {"a": 10.423, "b": 8.532, "c": 7.263, "beta": 131.42}, "sites": [["Cs", "2a", 0, 0, 0], ["Cs", "2b", 0, 0.8172, 0.5], ["Hg", "2a", 0, 0.4784, 0], ["Ge", "2b", 0, 0.3034, 0.5], ["S", "4c", 0.1343, 0.4622, 0.4191], ["S", "4c", 0.2061, 0.1829, 0.8412]], "relaxed_in": "r²SCAN+rVV10", "starting_structure": "a calculated one from the Alexandria database"}, "values": {"band_gap_eV": 3.14, "gap_type": "indirect", "valence_top_at": "near k = (0.14, 0.05, 0.17)", "conduction_bottom_at": "Γ", "least_direct_gap_eV": 3.23, "least_direct_gap_at": "Γ", "band_gap_with_spin_orbit_eV": 3.14, "least_direct_gap_with_spin_orbit_eV": 3.21}, "ground_state": {"method": "r²SCAN+rVV10", "program": "dft", "energy_above_hull_meV_per_atom": 30, "band_gap_eV": 2.49, "band_gap_with_spin_orbit_eV": 2.49, "magnetic_order": "none"}, "notes_on_the_results": {"notes": ["At their nearest, the two edges' k-points lie 0.29 Å⁻¹ apart."]}, "run_times": {"this_property": ["HSE06 single point with band energies, 2 runs (8 atoms): 11 s (16 k-points, bands at 1 k-point) and 24 s (45 k-points, bands at 6 k-points) on 16 vCPUs (Intel Xeon).", "HSE06+SOC single point with band energies (8 atoms, 16 k-points, bands at 1 k-point): 88 s on 16 vCPUs (Intel Xeon).", "Together these used 33 vCPU-minutes."]}}